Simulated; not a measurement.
{"formula": "CsRbY2S4", "space_group": "P-6m2", "property": "spin–orbit splittings at the band edges", "method": {"name": "r²SCAN with spin–orbit coupling", "program": "dft", "known_error": "In our tests on 11 semiconductors with no atom heavier than tellurium, r²SCAN's split-off energies were typically 5% under the measured ones (in Carrier and Wei, arXiv:cond-mat/0403409), while its gaps are usually too narrow, and its spin splittings have had only one test against measurement (Sakano et al., arXiv:1205.3005)."}, "notes": ["The bands, and so the gap, were made self-consistent with spin–orbit coupling, with no atom moved.", "Coordinates of k are in the reciprocal axes of the conventional cell.", "The remaining notes are on the crystal's structure and ground state.", "The gap in r²SCAN+rVV10 is typically 20 to 30% too narrow, by our tests."], "values": {"r²SCAN_gap_without_the_coupling_eV": 2.66, "r²SCAN_gap_with_the_coupling_eV": 2.62, "valence_top_at": "near k = (0, 0, 0.33)", "conduction_bottom_at": "M", "valence_spin_splitting_meV": 0, "valence_spin_splitting_coefficient_α_eV_Å": "under 0.05", "conduction_spin_splitting_meV": 0, "conduction_spin_splitting_coefficient_α_eV_Å": "under 0.05"}, "structure": {"cell": {"a": 4.051, "c": 15.622}, "sites": [["Cs", "1a", 0, 0, 0], ["Rb", "1d", "1/3", "2/3", 0.5], ["Y", "2i", "2/3", "1/3", 0.2566], ["S", "2g", 0, 0, 0.351], ["S", "2h", "1/3", "2/3", 0.1623]], "relaxed_in": "r²SCAN+rVV10", "starting_structure": "a calculated one from the Open Quantum Materials Database"}, "ground_state": {"method": "r²SCAN+rVV10", "program": "dft", "energy_above_hull_meV_per_atom": 0, "magnetic_order": "none"}, "notes_on_the_results": {"notes": ["Without the coupling, neither edge is a threefold level that lies clear of the other bands, so no split-off energy is given.", "Spins at the valence edge: the band's two branches lie within 1 meV of each other. Near A they have no splitting that is linear in k, or one with a coefficient under 0.05 eV Å.", "Spins at the conduction edge: the band's two branches lie within 1 meV of each other. Near M they have no splitting that is linear in k, or one with a coefficient under 0.05 eV Å. The fit gives about 0.009, which is too small to be resolved here."]}, "run_times": {"this_property": ["r²SCAN single point, 2 runs (8 atoms): 6 s (72 k-points) and 8 s (243 k-points) on 4 vCPUs (Intel Xeon).", "r²SCAN single point with band energies, 2 runs (8 atoms, 72 k-points): 13 s (bands at 15 k-points) and 19 s (bands at 48 k-points) on 4 vCPUs (Intel Xeon).", "r²SCAN+SOC single point with band energies (8 atoms, 72 k-points, with a search for the band edges over many further k-points): 20 s on 16 vCPUs (Intel Xeon).", "Together these used 8.4 vCPU-minutes."]}}